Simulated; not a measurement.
{"formula": "Ag2TeO3", "space_group": "P2_1/c", "property": "dielectric response", "method": {"name": "r²SCAN perturbation theory, at 0 K", "program": "dft", "known_error": "In our tests against measurements, in r²SCAN, electronic permittivities over 5, in transition metals' compounds, were typically 16% too high (12 crystals), and static ones under 20 in those compounds were 13% off (10, mostly measured at room temperature)."}, "notes": ["The indices and the reflectance, at normal incidence, hold well below the gap and above the vibrations, and the polarisability is by Clausius and Mossotti's relation. A single permittivity is a mean over directions, and the single index and the reflectance follow from the mean electronic permittivity. The principal indices are listed lowest first, and the birefringence is their spread.", "Tensors have x along a and y in the plane of a and b, and a Born tensor is that of the atom at its site's listed position, with a row for each direction of the field. An element's sites are numbered in the structure's order.", "The listed frequencies are harmonic, at Γ and transverse, with each degenerate set given once. Stability away from Γ wasn't calculated.", "The values leave out spin–orbit coupling.", "The remaining notes are on the crystal's structure and ground state.", "r²SCAN puts Cu's and Ag's filled d levels too high, so such a compound's gap is typically 0.8 to 1.5 eV too narrow, and can close."], "caution": "Some of these results are doubtful; see the notes after them.", "values": {"static_permittivity": 11.8, "electronic_permittivity": 5.28, "ionic_permittivity": 6.51, "refractive_index": 2.3, "principal_refractive_indices": [2.261, 2.296, 2.335], "birefringence": 0.074, "reflectance_below_the_gap": 0.155, "electronic_polarisability_Å3_per_formula_unit": 12.9, "static_permittivity_tensor": [[11.2, 0, -0.8], [0, 13.6, 0], [-0.8, 0, 10.6]], "electronic_permittivity_tensor": [[5.36, 0, -0.15], [0, 5.27, 0], [-0.15, 0, 5.2]], "born_charges_e": [{"site": "Ag1", "mean": 1.33, "tensor": [[1.36, 0.03, -0.05], [0.03, 1.27, -0.12], [-0.04, -0.15, 1.34]]}, {"site": "Ag2", "mean": 1.32, "tensor": [[1.39, -0.12, -0.2], [-0.14, 1.28, 0.15], [-0.19, 0.17, 1.28]]}, {"site": "Te", "mean": 3.37, "tensor": [[3.37, 0.22, -0.73], [0.23, 3.81, 0.09], [-0.72, -0.03, 2.93]]}, {"site": "O1", "mean": -2.11, "tensor": [[-3.05, -0.14, 0.05], [-0.02, -1.61, -0.12], [0.78, -0.14, -1.66]]}, {"site": "O2", "mean": -1.91, "tensor": [[-1.53, -0.32, 0.41], [-0.02, -2.22, 0.88], [0.05, 0.33, -1.97]]}, {"site": "O3", "mean": -2.0, "tensor": [[-1.54, -0.57, 0.51], [-0.12, -2.54, 0.9], [0.12, 0.51, -1.92]]}], "infrared_active_frequencies_cm-1": [33, 37, 42, 46, 50, 54, 64, 68, 80, 93, 96, 113, 120, 131, 131, 157, 180, 191, 193, 221, 228, 303, 317, 330, 333, 337, 342, 600, 611, 620, 671, 680, 695], "permittivity_that_each_adds": [0.36, 0.01, 0.0, 0.2, 1.06, 0.03, 0.22, 0.19, 0.03, 0.21, 0.0, 0.52, 0.06, 0.13, 0.03, 0.07, 0.24, 0.38, 0.08, 0.6, 0.0, 0.34, 0.2, 0.58, 0.0, 0.04, 0.01, 0.46, 0.33, 0.04, 0.01, 0.07, 0.0], "other_optical_frequencies_cm-1": [23, 40, 40, 43, 47, 52, 53, 62, 65, 74, 75, 80, 106, 111, 122, 125, 126, 128, 156, 189, 197, 216, 228, 229, 309, 314, 324, 330, 350, 365, 610, 627, 641, 657, 686, 701], "highest_polar_longitudinal_frequency_cm-1": 699}, "structure": {"cell": {"a": 4.912, "b": 10.467, "c": 7.149, "beta": 93.43}, "sites": [["Ag", "4e", 0.2635, 0.0737, 0.3861], ["Ag", "4e", 0.2625, 0.7521, 0.8867], ["Te", "4e", 0.2427, 0.0978, 0.8642], ["O", "4e", 0.1409, 0.611, 0.6277], ["O", "4e", 0.2424, 0.531, 0.1799], ["O", "4e", 0.2753, 0.2377, 0.6997]], "relaxed_in": "r²SCAN", "starting_structure": "a measured one from the Crystallography Open Database"}, "ground_state": {"method": "r²SCAN", "program": "dft", "energy_above_hull_meV_per_atom": 32, "magnetic_order": "none"}, "notes_on_the_results": {"notes": ["The k-mesh may be coarse for the vibrations. It wasn't refined further, since a small error in their forces would change the static permittivity by under 4%.", "Of the 6.51 that the ions add to the mean permittivity, 1.06 comes from the vibration at 50 cm⁻¹ (kinetic energy 72% Ag and 21% Te), 0.60 from that at 221 cm⁻¹ (84% O and 13% Ag) and 0.58 from that at 330 cm⁻¹ (84% O and 15% Te). The lowest vibration that adds 0.1 or more is at 33 cm⁻¹ (87% Ag and 11% Te), and adds 0.36. The polar vibrations' mean frequency, weighted by what each adds and taken over inverse squares, is 77 cm⁻¹.", "The lowest optical vibration's kinetic energy is 72% Ag and 18% Te, and the highest one's 92% O.", "The structure's symmetry forbids piezoelectricity."]}, "run_times": {"this_property": ["r²SCAN DFPT Γ-point phonons, permittivity and Born charges with their ground state (24 atoms, 48 k-points, further k-points of its own for the field's response): 2.0 min on 16 vCPUs (Intel Xeon)."]}}